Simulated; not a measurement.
{"series": "dissociative adsorption, as the reaction changes (crystal: Si; face: (001)-2×1; cover of the other sites: H; a guest atom: with one Sn atom in the nearest like top site that isn't bonded to the site; at the two atoms of one dimer (bare Si and bare Si))", "what_changes": "the reaction", "about": "These values are gathered from the members' own records, and the series may have further members that aren't given here. A pair of members is compared in the methods that have both. The methods disagree on it if two put it in opposite orders, each by more than any stated margin, and it's otherwise too close to tell if one is within that margin. Signs are counted likewise. A percentage is null where the mean size is within the margin. Agreement between methods doesn't show that they're right.", "quantities": [{"quantity": "the barrier from the lowest earlier minimum on the surface to the saddle, in eV", "methods_and_checks": ["Plane-wave PAW DFT on slabs in the DFT code, with no zero-point terms. A learned potential proposed the structures, r²SCAN+rVV10 converged them, and any other method is a single point on those. This sort of step missed our check against measurements. Against 3 measured activation energies of hydrides' and HCl's sticking on Si(001) and Ge(001), with zero-point terms added and the lowest of our mechanisms for each, r²SCAN+rVV10 was off by 0.33 eV on average (98% of their mean size), and too low in each. On the same structures the error was 0.26 eV (77%) in HSE06-D3(BJ), 0.21 eV (62%) in rev-vdW-DF2, 0.19 eV (57%) in RPBE. An apparent activation energy of sticking is only a rough measure of the saddle's energy from the gas. RPBE has no dispersion term, so can put a state that dispersion binds, as it does a large adsorbed molecule, far too high. The methods' agreement is therefore also counted without it."], "members": [{"member": "B₂H₆(g) → BH₃* + BH₃(g)", "note": "Only a part of the step has a saddle."}, {"member": "Ge₂H₆(g) → GeH₃* + GeH₃*", "note": "No path was found."}, {"member": "SiHCl₃(g) → SiHCl₂* + Cl*", "r²SCAN+rVV10": 0.17, "HSE06-D3(BJ)": 0.12, "rev-vdW-DF2": 0.18, "RPBE": 0.3}, {"member": "SiH₂Cl₂(g) → SiH₂Cl* + Cl*", "r²SCAN+rVV10": 0.05, "HSE06-D3(BJ)": 0.01, "rev-vdW-DF2": 0.08, "RPBE": 0.09}, {"member": "Si₂H₆(g) → SiH₃* + SiH₃*", "r²SCAN+rVV10": 0.53, "HSE06-D3(BJ)": 0.59, "rev-vdW-DF2": 0.53, "RPBE": 0.53}], "agreement": {"margin": 0.03, "all methods but RPBE": {"on_each_member's_sign": {"agree": 2, "disagree": 0, "too_close_to_tell": 1}, "on_each_pair's_order": {"agree": 3, "disagree": 0}}, "all methods": {"on_each_member's_sign": {"agree": 2, "disagree": 0, "too_close_to_tell": 1}, "on_each_pair's_order": {"agree": 3, "disagree": 0}}, "HSE06-D3(BJ) against r²SCAN+rVV10": {"on_each_member's_sign": {"agree": 2, "disagree": 0, "too_close_to_tell": 1}, "on_each_pair's_order": {"agree": 3, "disagree": 0}, "mean_difference": -0.01, "mean_absolute_difference_as_percent_of_the_mean_size": 20.0, "mean_absolute_difference_in_changes_between_members_as_percent_of_their_mean_size": 22.9}, "rev-vdW-DF2 against r²SCAN+rVV10": {"on_each_member's_sign": {"agree": 3, "disagree": 0}, "on_each_pair's_order": {"agree": 3, "disagree": 0}, "mean_difference": 0.0133, "mean_absolute_difference_as_percent_of_the_mean_size": 5.3, "mean_absolute_difference_in_changes_between_members_as_percent_of_their_mean_size": 6.2}, "RPBE against r²SCAN+rVV10": {"on_each_member's_sign": {"agree": 3, "disagree": 0}, "on_each_pair's_order": {"agree": 3, "disagree": 0}, "mean_difference": 0.0567, "mean_absolute_difference_as_percent_of_the_mean_size": 22.7, "mean_absolute_difference_in_changes_between_members_as_percent_of_their_mean_size": 27.1}}}, {"quantity": "the largest rise on the whole way from the reactants to the products, any desorption included, in eV", "methods_and_checks": ["Plane-wave PAW DFT on slabs in the DFT code, with no zero-point terms. A learned potential proposed the structures, r²SCAN+rVV10 converged them, and any other method is a single point on those. This sort of step missed our check against measurements. Against 3 measured activation energies of hydrides' and HCl's sticking on Si(001) and Ge(001), with zero-point terms added and the lowest of our mechanisms for each, r²SCAN+rVV10 was off by 0.33 eV on average (98% of their mean size), and too low in each. On the same structures the error was 0.26 eV (77%) in HSE06-D3(BJ), 0.21 eV (62%) in rev-vdW-DF2, 0.19 eV (57%) in RPBE. An apparent activation energy of sticking is only a rough measure of the saddle's energy from the gas. RPBE has no dispersion term, so can put a state that dispersion binds, as it does a large adsorbed molecule, far too high. The methods' agreement is therefore also counted without it."], "members": [{"member": "B₂H₆(g) → BH₃* + BH₃(g)", "note": "Its own record lists a doubt.", "r²SCAN+rVV10": 0.59, "HSE06-D3(BJ)": 0.64, "rev-vdW-DF2": 0.56, "RPBE": 0.33}, {"member": "Ge₂H₆(g) → GeH₃* + GeH₃*", "note": "No path was found."}, {"member": "SiHCl₃(g) → SiHCl₂* + Cl*", "r²SCAN+rVV10": 0.17, "HSE06-D3(BJ)": 0.12, "rev-vdW-DF2": 0.18, "RPBE": 0.45}, {"member": "SiH₂Cl₂(g) → SiH₂Cl* + Cl*", "r²SCAN+rVV10": 0.05, "HSE06-D3(BJ)": 0.01, "rev-vdW-DF2": 0.08, "RPBE": 0.21}, {"member": "Si₂H₆(g) → SiH₃* + SiH₃*", "r²SCAN+rVV10": 0.53, "HSE06-D3(BJ)": 0.59, "rev-vdW-DF2": 0.53, "RPBE": 0.69}], "agreement": {"margin": 0.03, "all methods but RPBE": {"on_each_member's_sign": {"agree": 3, "disagree": 0, "too_close_to_tell": 1}, "on_each_pair's_order": {"agree": 5, "disagree": 0, "too_close_to_tell": 1}}, "all methods": {"on_each_member's_sign": {"agree": 3, "disagree": 0, "too_close_to_tell": 1}, "on_each_pair's_order": {"agree": 4, "disagree": 2}}, "HSE06-D3(BJ) against r²SCAN+rVV10": {"on_each_member's_sign": {"agree": 3, "disagree": 0, "too_close_to_tell": 1}, "on_each_pair's_order": {"agree": 6, "disagree": 0}, "mean_difference": 0.005, "mean_absolute_difference_as_percent_of_the_mean_size": 14.9, "mean_absolute_difference_in_changes_between_members_as_percent_of_their_mean_size": 21.2}, "rev-vdW-DF2 against r²SCAN+rVV10": {"on_each_member's_sign": {"agree": 4, "disagree": 0}, "on_each_pair's_order": {"agree": 5, "disagree": 0, "too_close_to_tell": 1}, "mean_difference": 0.0025, "mean_absolute_difference_as_percent_of_the_mean_size": 5.2, "mean_absolute_difference_in_changes_between_members_as_percent_of_their_mean_size": 9.6}, "RPBE against r²SCAN+rVV10": {"on_each_member's_sign": {"agree": 4, "disagree": 0}, "on_each_pair's_order": {"agree": 4, "disagree": 2}, "mean_difference": 0.085, "mean_absolute_difference_as_percent_of_the_mean_size": 64.2, "mean_absolute_difference_in_changes_between_members_as_percent_of_their_mean_size": 81.8}}}, {"quantity": "the saddle's energy from the gas, in eV", "methods_and_checks": ["Plane-wave PAW DFT on slabs in the DFT code, with no zero-point terms. A learned potential proposed the structures, r²SCAN+rVV10 converged them, and any other method is a single point on those. This sort of step missed our check against measurements. Against 3 measured activation energies of hydrides' and HCl's sticking on Si(001) and Ge(001), with zero-point terms added and the lowest of our mechanisms for each, r²SCAN+rVV10 was off by 0.33 eV on average (98% of their mean size), and too low in each. On the same structures the error was 0.26 eV (77%) in HSE06-D3(BJ), 0.21 eV (62%) in rev-vdW-DF2, 0.19 eV (57%) in RPBE. An apparent activation energy of sticking is only a rough measure of the saddle's energy from the gas. RPBE has no dispersion term, so can put a state that dispersion binds, as it does a large adsorbed molecule, far too high. The methods' agreement is therefore also counted without it."], "members": [{"member": "B₂H₆(g) → BH₃* + BH₃(g)", "note": "Only a part of the step has a saddle."}, {"member": "Ge₂H₆(g) → GeH₃* + GeH₃*", "note": "No path was found."}, {"member": "SiHCl₃(g) → SiHCl₂* + Cl*", "r²SCAN+rVV10": -0.2, "HSE06-D3(BJ)": -0.42, "rev-vdW-DF2": -0.2, "RPBE": 0.45}, {"member": "SiH₂Cl₂(g) → SiH₂Cl* + Cl*", "r²SCAN+rVV10": -0.35, "HSE06-D3(BJ)": -0.54, "rev-vdW-DF2": -0.32, "RPBE": 0.21}, {"member": "Si₂H₆(g) → SiH₃* + SiH₃*", "r²SCAN+rVV10": 0.07, "HSE06-D3(BJ)": -0.07, "rev-vdW-DF2": 0.1, "RPBE": 0.69}], "agreement": {"margin": 0.03, "all methods but RPBE": {"on_each_member's_sign": {"agree": 2, "disagree": 1}, "on_each_pair's_order": {"agree": 3, "disagree": 0}}, "all methods": {"on_each_member's_sign": {"agree": 0, "disagree": 3}, "on_each_pair's_order": {"agree": 3, "disagree": 0}}, "HSE06-D3(BJ) against r²SCAN+rVV10": {"on_each_member's_sign": {"agree": 2, "disagree": 1}, "on_each_pair's_order": {"agree": 3, "disagree": 0}, "mean_difference": -0.183, "mean_absolute_difference_as_percent_of_the_mean_size": 88.7, "mean_absolute_difference_in_changes_between_members_as_percent_of_their_mean_size": 19.0}, "rev-vdW-DF2 against r²SCAN+rVV10": {"on_each_member's_sign": {"agree": 3, "disagree": 0}, "on_each_pair's_order": {"agree": 3, "disagree": 0}, "mean_difference": 0.02, "mean_absolute_difference_as_percent_of_the_mean_size": 9.7, "mean_absolute_difference_in_changes_between_members_as_percent_of_their_mean_size": 7.1}, "RPBE against r²SCAN+rVV10": {"on_each_member's_sign": {"agree": 1, "disagree": 2}, "on_each_pair's_order": {"agree": 3, "disagree": 0}, "mean_difference": 0.61, "mean_absolute_difference_as_percent_of_the_mean_size": 295.2, "mean_absolute_difference_in_changes_between_members_as_percent_of_their_mean_size": 21.4}}}, {"quantity": "the adsorption energy, in eV", "methods_and_checks": ["Plane-wave PAW DFT on slabs in the DFT code, with no zero-point terms. A learned potential proposed the structures, r²SCAN+rVV10 converged them, and any other method is a single point on those. This sort of step missed our check against measurements. Against 3 measured activation energies of hydrides' and HCl's sticking on Si(001) and Ge(001), with zero-point terms added and the lowest of our mechanisms for each, r²SCAN+rVV10 was off by 0.33 eV on average (98% of their mean size), and too low in each. On the same structures the error was 0.26 eV (77%) in HSE06-D3(BJ), 0.21 eV (62%) in rev-vdW-DF2, 0.19 eV (57%) in RPBE. An apparent activation energy of sticking is only a rough measure of the saddle's energy from the gas. RPBE has no dispersion term, so can put a state that dispersion binds, as it does a large adsorbed molecule, far too high. The methods' agreement is therefore also counted without it."], "members": [{"member": "B₂H₆(g) → BH₃* + BH₃(g)", "note": "Its own record lists a doubt.", "r²SCAN+rVV10": -0.28, "HSE06-D3(BJ)": -0.37, "rev-vdW-DF2": -0.27, "RPBE": 0.12}, {"member": "Ge₂H₆(g) → GeH₃* + GeH₃*", "r²SCAN+rVV10": -0.51, "HSE06-D3(BJ)": -0.72, "rev-vdW-DF2": -0.51, "RPBE": 0.25}, {"member": "SiHCl₃(g) → SiHCl₂* + Cl*", "r²SCAN+rVV10": -0.37, "HSE06-D3(BJ)": -0.54, "rev-vdW-DF2": -0.38, "RPBE": 0.15}, {"member": "SiH₂Cl₂(g) → SiH₂Cl* + Cl*", "r²SCAN+rVV10": -0.4, "HSE06-D3(BJ)": -0.55, "rev-vdW-DF2": -0.4, "RPBE": 0.12}, {"member": "Si₂H₆(g) → SiH₃* + SiH₃*", "r²SCAN+rVV10": -0.46, "HSE06-D3(BJ)": -0.66, "rev-vdW-DF2": -0.43, "RPBE": 0.16}], "agreement": {"margin": 0.03, "all methods but RPBE": {"on_each_member's_sign": {"agree": 5, "disagree": 0}, "on_each_pair's_order": {"agree": 8, "disagree": 0, "too_close_to_tell": 2}}, "all methods": {"on_each_member's_sign": {"agree": 0, "disagree": 5}, "on_each_pair's_order": {"agree": 0, "disagree": 6, "too_close_to_tell": 4}}, "HSE06-D3(BJ) against r²SCAN+rVV10": {"on_each_member's_sign": {"agree": 5, "disagree": 0}, "on_each_pair's_order": {"agree": 9, "disagree": 0, "too_close_to_tell": 1}, "mean_difference": -0.164, "mean_absolute_difference_as_percent_of_the_mean_size": 40.6, "mean_absolute_difference_in_changes_between_members_as_percent_of_their_mean_size": 52.7}, "rev-vdW-DF2 against r²SCAN+rVV10": {"on_each_member's_sign": {"agree": 5, "disagree": 0}, "on_each_pair's_order": {"agree": 8, "disagree": 0, "too_close_to_tell": 2}, "mean_difference": 0.006, "mean_absolute_difference_as_percent_of_the_mean_size": 2.5, "mean_absolute_difference_in_changes_between_members_as_percent_of_their_mean_size": 16.4}, "RPBE against r²SCAN+rVV10": {"on_each_member's_sign": {"agree": 0, "disagree": 5}, "on_each_pair's_order": {"agree": 0, "disagree": 6, "too_close_to_tell": 4}, "mean_difference": 0.564, "mean_absolute_difference_as_percent_of_the_mean_size": 139.6, "mean_absolute_difference_in_changes_between_members_as_percent_of_their_mean_size": 149.1}}}, {"quantity": "the reaction energy, in eV", "methods_and_checks": ["Plane-wave PAW DFT on slabs in the DFT code, with no zero-point terms. A learned potential proposed the structures, r²SCAN+rVV10 converged them, and any other method is a single point on those. This sort of step missed our check against measurements. Against 3 measured activation energies of hydrides' and HCl's sticking on Si(001) and Ge(001), with zero-point terms added and the lowest of our mechanisms for each, r²SCAN+rVV10 was off by 0.33 eV on average (98% of their mean size), and too low in each. On the same structures the error was 0.26 eV (77%) in HSE06-D3(BJ), 0.21 eV (62%) in rev-vdW-DF2, 0.19 eV (57%) in RPBE. An apparent activation energy of sticking is only a rough measure of the saddle's energy from the gas. RPBE has no dispersion term, so can put a state that dispersion binds, as it does a large adsorbed molecule, far too high. The methods' agreement is therefore also counted without it."], "members": [{"member": "B₂H₆(g) → BH₃* + BH₃(g)", "note": "Its own record lists a doubt.", "r²SCAN+rVV10": -0.13, "HSE06-D3(BJ)": -0.09, "rev-vdW-DF2": 0.0, "RPBE": 0.21}, {"member": "Ge₂H₆(g) → GeH₃* + GeH₃*", "r²SCAN+rVV10": -2.67, "HSE06-D3(BJ)": -2.89, "rev-vdW-DF2": -2.47, "RPBE": -1.82}, {"member": "SiHCl₃(g) → SiHCl₂* + Cl*", "r²SCAN+rVV10": -2.44, "HSE06-D3(BJ)": -2.66, "rev-vdW-DF2": -2.28, "RPBE": -1.57}, {"member": "SiH₂Cl₂(g) → SiH₂Cl* + Cl*", "r²SCAN+rVV10": -2.42, "HSE06-D3(BJ)": -2.6, "rev-vdW-DF2": -2.25, "RPBE": -1.65}, {"member": "Si₂H₆(g) → SiH₃* + SiH₃*", "r²SCAN+rVV10": -2.68, "HSE06-D3(BJ)": -2.89, "rev-vdW-DF2": -2.49, "RPBE": -1.86}], "agreement": {"margin": 0.03, "all methods but RPBE": {"on_each_member's_sign": {"agree": 4, "disagree": 0, "too_close_to_tell": 1}, "on_each_pair's_order": {"agree": 8, "disagree": 0, "too_close_to_tell": 2}}, "all methods": {"on_each_member's_sign": {"agree": 4, "disagree": 1}, "on_each_pair's_order": {"agree": 8, "disagree": 1, "too_close_to_tell": 1}}, "HSE06-D3(BJ) against r²SCAN+rVV10": {"on_each_member's_sign": {"agree": 5, "disagree": 0}, "on_each_pair's_order": {"agree": 8, "disagree": 0, "too_close_to_tell": 2}, "mean_difference": -0.158, "mean_absolute_difference_as_percent_of_the_mean_size": 8.4, "mean_absolute_difference_in_changes_between_members_as_percent_of_their_mean_size": 10.5}, "rev-vdW-DF2 against r²SCAN+rVV10": {"on_each_member's_sign": {"agree": 4, "disagree": 0, "too_close_to_tell": 1}, "on_each_pair's_order": {"agree": 8, "disagree": 0, "too_close_to_tell": 2}, "mean_difference": 0.17, "mean_absolute_difference_as_percent_of_the_mean_size": 8.2, "mean_absolute_difference_in_changes_between_members_as_percent_of_their_mean_size": 3.2}, "RPBE against r²SCAN+rVV10": {"on_each_member's_sign": {"agree": 4, "disagree": 1}, "on_each_pair's_order": {"agree": 8, "disagree": 0, "too_close_to_tell": 2}, "mean_difference": 0.73, "mean_absolute_difference_as_percent_of_the_mean_size": 35.3, "mean_absolute_difference_in_changes_between_members_as_percent_of_their_mean_size": 21.3}}}]}